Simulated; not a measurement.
{"formula": "PtI2", "space_group": "P2_1/c", "property": "spin–orbit splittings at the band edges", "method": {"name": "r²SCAN with spin–orbit coupling", "program": "our DFT code", "known_error": "In our tests on 11 semiconductors with no atom heavier than tellurium, r²SCAN's split-off energies were typically 5% under the measured ones (in Carrier and Wei, arXiv:cond-mat/0403409), while its gaps are usually too narrow, and its spin splittings have had only one test against measurement (Sakano et al., arXiv:1205.3005)."}, "notes": ["The bands, and so the gap, were made self-consistent with spin–orbit coupling, with no atom moved.", "The crystal has an inversion, which with time reversal keeps every level twofold, so no band's spins are split.", "Coordinates of k are in the reciprocal axes of the conventional cell.", "The remaining notes are on the crystal's structure and ground state.", "In our tests on compounds of Rh, Ir, Pd, Pt or Au with oxygen or a halogen, the gap in r²SCAN+rVV10 was typically 30 to 50% narrower than HSE06's, which may itself be too wide.", "With spin–orbit coupling a gap in r²SCAN+rVV10 is usually too narrow, so it needn't be nearer the real one than the gap without."], "caution": "The crystal's structure or ground state is in some doubt; see the notes after the results.", "structure": {"cell": {"a": 6.662, "b": 8.663, "c": 6.909, "beta": 103.15}, "sites": [["Pt", "4e", 0.2382, 0.1272, 0.4974], ["I", "4e", 0.0156, 0.5834, 0.7717], ["I", "4e", 0.4616, 0.1687, 0.2349]], "relaxed_in": "r²SCAN+rVV10", "starting_structure": "a calculated one from the Materials Project"}, "values": {"r²SCAN_gap_without_the_coupling_eV": 1.31, "r²SCAN_gap_with_the_coupling_eV": 1.2, "valence_top_at": "near k = (0.15, 0.02, −0.48)", "conduction_bottom_at": "near k = (0.02, 0.02, −0.48)", "valence_spin_splitting_meV": 0, "valence_spin_splitting_coefficient_α_eV_Å": 0, "conduction_spin_splitting_meV": 0, "conduction_spin_splitting_coefficient_α_eV_Å": 0}, "ground_state": {"method": "r²SCAN+rVV10", "program": "our DFT code", "energy_above_hull_meV_per_atom": 16, "magnetic_order": "none"}, "notes_on_the_results": {"notes": ["Without the coupling, neither edge is a threefold level that lies clear of the other bands, so no split-off energy is given.", "The remaining notes are on the crystal's structure and ground state.", "Only estimates put some other structures of this formula higher, so one may still be lower. They rest partly on a stored DFT result in VASP's r²SCAN, shifted by a fit to the scale of our DFT code's r²SCAN+rVV10, and partly on a structure that a learned potential relaxed, and DFT didn't."]}, "run_times": {"this_property": ["Our DFT code, r²SCAN single point, 2 runs (12 atoms): 13 s (24 k-points) and 29 s (108 k-points) on 4 vCPUs (AMD EPYC).", "Our DFT code, r²SCAN single point with band energies, 3 runs (12 atoms, 24 k-points): from 13 s (bands at 50 k-points) to 17 s (bands at 69 k-points) on 16 vCPUs (AMD EPYC), summing to 43 s.", "Our DFT code, r²SCAN single point with band energies, 2 runs (12 atoms, 24 k-points): 18 s (bands at 17 k-points) and 23 s (bands at 27 k-points) on 4 vCPUs (AMD EPYC).", "Our DFT code, r²SCAN+SOC single point with band energies (12 atoms, 24 k-points, with a search for the band edges over many further k-points): 23 s on 16 vCPUs (AMD EPYC).", "Together these used 23 vCPU-minutes."]}}